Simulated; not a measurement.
{"formula": "Sc3Ag4", "space_group": "I4/mmm", "property": "surface energy and work function", "of": {"face": "(0 0 1)", "termination": "Sc, with Ag at 1.45 Å, Ag at 2.96 Å, Sc at 4.45 Å and Ag at 5.93 Å beneath it as cut"}, "method": {"name": "r²SCAN on a slab", "program": "dft", "known_error": "In our r²SCAN tests on four faces of Fe and Ni, work functions were 0.25 to 1.0 eV too low, and Fe's mean surface energy matched measurement; other magnets' are untested."}, "notes": ["The slab was started in the crystal's magnetic order, and no other was tried at the face.", "The surface stress is rough: in our test on one face of a metal, it went from 0.8 to 1.9 N/m with the mesh and the thickness.", "The moments are sizes, for each element's outermost atoms, however deep those lie. Each is within a sphere whose radius is about 0.4 of its atom's shortest bond, so a change in that bond at the face changes the value by that alone.", "The cut breaks 32.0 Sc–Sc (3.22 Å) and 16.0 Sc–Ag (3.48 Å) bonds per nm², for the two new faces together.", "The slab is bare and stoichiometric. A learned potential (PET-OMat) chose its cut and starting positions, from which r²SCAN relaxed it. A reconstruction may have been missed, and no other thickness was tried.", "The remaining notes are on the crystal's structure and ground state.", "r²SCAN can give a metal moments that are too large, or that the real one lacks, and can choose the wrong order."], "structure": {"cell": {"a": 3.534, "c": 21.85}, "sites": [["Sc", "2a", 0, 0, 0], ["Sc", "4e", 0, 0, 0.2965], ["Ag", "4e", 0, 0, 0.1373], ["Ag", "4e", 0, 0, 0.4322]], "relaxed_in": "r²SCAN", "starting_structure": "a calculated one from the Alexandria database", "slab": {"atoms": 14, "thickness_A": 21.9, "surface_cell": {"a": 3.53, "b": 3.53, "gamma": 90.0}}}, "values": {"surface_energy_J_per_m2": 1.38, "work_function_eV": 3.17, "tensile_surface_stress_averaged_over_directions_N_per_m": 1.1, "outer_atoms_move_out_from_slab_middle_A": {"Sc": -0.09}, "moment_within_spheres_of_topmost_atoms_μB": {"Sc": 0.05}, "their_moment_within_spheres_in_the_crystal_μB": {"Sc": 0.35}}, "ground_state": {"method": "r²SCAN", "program": "dft", "energy_above_hull_meV_per_atom": 28, "magnetic_order": "antiferromagnetic"}, "run_times": {"this_property": ["The learned potential PET-OMat, first guess at the structure, which DFT may not use (14 atoms): 13 s on 4 vCPUs (Intel Xeon).", "The learned potential PET-OMat, screening and relaxations of candidate slabs, 3 runs (at most 96 atoms): from 25 s (1 face) to 2.0 min (12 faces) on 16 vCPUs (AMD EPYC), summing to 3.2 min.", "r²SCAN relaxation in a fixed cell, 4 runs (spin-polarised, cell with vacuum): from 39 s (14 atoms, 121 k-points, 4 steps) to 11 min (42 atoms, 22 k-points, 4 steps) on 16 vCPUs (Intel Xeon), summing to 24 min.", "r²SCAN single point, 7 runs (spin-polarised): from 70 s (14 atoms, 768 k-points) to 11 min (42 atoms, 48 k-points, cell with vacuum) on 16 vCPUs (Intel Xeon), summing to 33 min.", "Together these used 16 vCPU-hours.", "These runs were for 4 cuts of its faces together."]}}